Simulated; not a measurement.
{"formula": "YTiGe", "space_group": "I4/mmm", "property": "magnetic moments under pressure", "method": {"name": "r²SCAN, from cells of slightly less and more volume with the shape and atoms relaxed, at 0 K", "program": "dft", "known_error": "In our tests of r²SCAN on three strongly magnetic metals, the net moment's fall with pressure was within 12% of the measured one in two of them, but three times too small in YFe₂, and in 29 crystals whose d ln m/d ln V was 1 or more, another meta-GGA found no magnetic order in half, and typically differed by a factor of two in the rest."}, "notes": ["The remaining notes are on the crystal's structure and ground state.", "r²SCAN can give a metal moments that are too large, or that the real one lacks, and can choose the wrong order."], "structure": {"cell": {"a": 4.057, "c": 15.437}, "sites": [["Y", "4e", 0, 0, 0.1745], ["Ti", "4c", 0, 0.5, 0], ["Ge", "4e", 0, 0, 0.378]], "relaxed_in": "r²SCAN", "starting_structure": "a calculated one from the Materials Project"}, "values": {"log_moment_slope_with_log_volume": 0.31, "hydrostatic_bulk_modulus_GPa": 90.0}, "ground_state": {"method": "r²SCAN", "program": "dft", "energy_above_hull_meV_per_atom": 0, "magnetic_order": "ferromagnetic"}, "notes_on_the_results": {"notes": ["With 2% less and more volume (steps of 0.02 in ln V), and the shape and atoms relaxed, in the same magnetic order, the pressure changes by +1.87 and −1.73 GPa, which is a bulk modulus of 90.0 GPa. Each 1% of volume changes a by 0.35% and c by 0.30%.", "The integral of the spin density's size, which is 0.68 μB per atom, changes by −0.59% when squeezed and by +0.65% when stretched, so d ln m/d ln V is 0.31. The net moment changes by −0.003 and +0.004 μB per formula unit."]}, "run_times": {"this_property": ["r²SCAN relaxation in a fixed cell, 7 runs (6 atoms, 800 k-points, spin-polarised): from 11 s (2 steps) to 26 s (4 steps) on 16 vCPUs (AMD EPYC), summing to 1.8 min."]}}